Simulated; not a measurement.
{"series": "Core levels after adsorption of compounds of Ti on bare α-Al₂O₃(0001)", "what_changes": "the ligands", "about": "These values are gathered from the members' own records, and the series may have further members that aren't given here. A pair of members is compared in the methods that have both. The methods disagree on it if two put it in opposite orders, each by more than any stated margin, and it's otherwise too close to tell if one is within that margin. Signs are counted likewise. A percentage is null where the mean size is within the margin. Agreement between methods doesn't show that they're right.", "quantities": [{"quantity": "Ti 2p3/2 binding energy from the clean face's vacuum level, in eV", "methods_and_checks": ["Plane-wave PAW DFT in VASP 6.6.1, as the difference of total energies with and without a core hole, corrected on a surface for the hole's periodic images. Each functional takes the same structure, which r²SCAN+rVV10 in our DFT code relaxed, mostly from a learned potential's proposal. Each element's binding energies are tied to one measured line, so the functionals' agreement on their size shows little, and it's their changes between members that test them. The runs have a frozen core, and on our test molecules r²SCAN's 2p shifts of Al, Si, P and S were on average 6 to 7% larger than all-electron PySCF's, by up to 0.6 eV, and some metals' were off by as large a share or more. A small shift whose initial- and final-state parts nearly cancel can be off by a larger one. A member with unlike atoms of an element gives the sort that its note names. Unless the quantity names an element, that atom can be of another element from one member to the next, as the one that binds comes first. Outside metals each face has its own zero, its vacuum level, so a change of binding energy between faces includes that of their potentials, and spectra wouldn't show it as it stands. Members can differ in their site and coverage, and their own records have the known errors."], "members": [{"member": "TiF4", "note": "2p3/2 of Ti in TiF4, bonded to 4 F, and to 3 O of the surface; its own record has a doubt; its sort is unchecked against measurements. Its energy was slow to settle, probably as electrons drifted into a level that the hole pulls down, so every functional's value may include some or all of that transfer. Its values, but for PBEsol's, are from a second start, which stops sooner, with less transfer of electrons, and where a transfer is real the first may be the better.", "HSE06": 464.88, "PBEsol": 463.95}, {"member": "TiCl4", "note": "2p3/2 of Ti in TiCl4, bonded to 4 Cl, and to 3 O of the surface; its own record has a doubt; its sort is unchecked against measurements. Its energy was slow to settle, probably as electrons drifted into a level that the hole pulls down, so every functional's value may include some or all of that transfer. Its values, but for PBEsol's, are from a second start, which stops sooner, with less transfer of electrons, and where a transfer is real the first may be the better.", "HSE06": 463.72, "PBEsol": 462.98}, {"member": "TiBr4", "note": "2p3/2 of Ti in TiBr4, bonded to 4 Br, and to 3 O of the surface; its own record has a doubt; its sort is unchecked against measurements. Its energy was slow to settle, probably as electrons drifted into a level that the hole pulls down, so every functional's value may include some or all of that transfer. Its values, but for PBEsol's, are from a second start, which stops sooner, with less transfer of electrons, and where a transfer is real the first may be the better.", "HSE06": 463.29, "PBEsol": 462.64}, {"member": "TiI4", "note": "Its energy was slow to settle, probably as electrons drifted into a level that the hole pulls down, so every functional's value may include some or all of that transfer.", "HSE06": 462.61, "PBEsol": 462.09}, {"member": "Ti(OMe)4", "note": "2p3/2 of Ti in Ti(OMe)4, bonded to 4 O, and to 3 O of the surface; its own record has a doubt; its sort is unchecked against measurements. Its energy was slow to settle, probably as electrons drifted into a level that the hole pulls down, so every functional's value may include some or all of that transfer. Its values, but for PBEsol's, are from a second start, which stops sooner, with less transfer of electrons, and where a transfer is real the first may be the better.", "HSE06": 463.8, "PBEsol": 463.05}, {"member": "Ti(OiPr)4", "note": "2p3/2 of Ti in Ti(OiPr)4, bonded to 4 O, and to 3 O of the surface; its own record has a doubt; its sort is unchecked against measurements. Its energy was slow to settle, probably as electrons drifted into a level that the hole pulls down, so every functional's value may include some or all of that transfer.", "HSE06": 463.79, "PBEsol": 462.99}]}, {"quantity": "shift of the named atom's line from the free molecule's, in eV", "methods_and_checks": ["Plane-wave PAW DFT in VASP 6.6.1, as the difference of total energies with and without a core hole, corrected on a surface for the hole's periodic images. Each functional takes the same structure, which r²SCAN+rVV10 in our DFT code relaxed, mostly from a learned potential's proposal. Each element's binding energies are tied to one measured line, so the functionals' agreement on their size shows little, and it's their changes between members that test them. The runs have a frozen core, and on our test molecules r²SCAN's 2p shifts of Al, Si, P and S were on average 6 to 7% larger than all-electron PySCF's, by up to 0.6 eV, and some metals' were off by as large a share or more. A small shift whose initial- and final-state parts nearly cancel can be off by a larger one. A member with unlike atoms of an element gives the sort that its note names. Unless the quantity names an element, that atom can be of another element from one member to the next, as the one that binds comes first. Outside metals each face has its own zero, its vacuum level, so a change of binding energy between faces includes that of their potentials, and spectra wouldn't show it as it stands. Members can differ in their site and coverage, and their own records have the known errors."], "members": [{"member": "TiF4", "note": "2p3/2 of Ti in TiF4, bonded to 4 F, and to 3 O of the surface; counted from free TiF4's Ti bonded to 4 F; its own record has a doubt; its sort is unchecked against measurements. Its energy was slow to settle, probably as electrons drifted into a level that the hole pulls down, so every functional's value may include some or all of that transfer. Its values, but for PBEsol's, are from a second start, which stops sooner, with less transfer of electrons, and where a transfer is real the first may be the better.", "HSE06": -2.75, "PBEsol": -2.99}, {"member": "TiCl4", "note": "2p3/2 of Ti in TiCl4, bonded to 4 Cl, and to 3 O of the surface; counted from free TiCl4's Ti bonded to 4 Cl; its own record has a doubt; its sort is unchecked against measurements. Its energy was slow to settle, probably as electrons drifted into a level that the hole pulls down, so every functional's value may include some or all of that transfer. Its values, but for PBEsol's, are from a second start, which stops sooner, with less transfer of electrons, and where a transfer is real the first may be the better.", "HSE06": -1.23, "PBEsol": -1.57}, {"member": "TiBr4", "note": "2p3/2 of Ti in TiBr4, bonded to 4 Br, and to 3 O of the surface; counted from free TiBr4's Ti bonded to 4 Br; its own record has a doubt; its sort is unchecked against measurements. Its energy was slow to settle, probably as electrons drifted into a level that the hole pulls down, so every functional's value may include some or all of that transfer. Its values, but for PBEsol's, are from a second start, which stops sooner, with less transfer of electrons, and where a transfer is real the first may be the better.", "HSE06": -0.8}, {"member": "TiI4", "note": "Its energy was slow to settle, probably as electrons drifted into a level that the hole pulls down, so every functional's value may include some or all of that transfer.", "HSE06": -0.47, "PBEsol": -0.72}, {"member": "Ti(OMe)4", "note": "2p3/2 of Ti in Ti(OMe)4, bonded to 4 O, and to 3 O of the surface; counted from free Ti(OMe)4's Ti bonded to 4 O; its own record has a doubt; its sort is unchecked against measurements. Its energy was slow to settle, probably as electrons drifted into a level that the hole pulls down, so every functional's value may include some or all of that transfer. Its values, but for PBEsol's, are from a second start, which stops sooner, with less transfer of electrons, and where a transfer is real the first may be the better.", "HSE06": 0.97, "PBEsol": 0.74}, {"member": "Ti(OiPr)4", "note": "2p3/2 of Ti in Ti(OiPr)4, bonded to 4 O, and to 3 O of the surface; counted from free Ti(OiPr)4's Ti bonded to 4 O; its own record has a doubt; its sort is unchecked against measurements. Its energy was slow to settle, probably as electrons drifted into a level that the hole pulls down, so every functional's value may include some or all of that transfer.", "HSE06": 1.31, "PBEsol": 1.02}]}, {"quantity": "shift from the substrate's own line, of a surface atom that the species has changed, in eV", "methods_and_checks": ["Plane-wave PAW DFT in VASP 6.6.1, as the difference of total energies with and without a core hole, corrected on a surface for the hole's periodic images. Each functional takes the same structure, which r²SCAN+rVV10 in our DFT code relaxed, mostly from a learned potential's proposal. Each element's binding energies are tied to one measured line, so the functionals' agreement on their size shows little, and it's their changes between members that test them. The runs have a frozen core, and on our test molecules r²SCAN's 2p shifts of Al, Si, P and S were on average 6 to 7% larger than all-electron PySCF's, by up to 0.6 eV, and some metals' were off by as large a share or more. A small shift whose initial- and final-state parts nearly cancel can be off by a larger one. A member with unlike atoms of an element gives the sort that its note names. Unless the quantity names an element, that atom can be of another element from one member to the next, as the one that binds comes first. Outside metals each face has its own zero, its vacuum level, so a change of binding energy between faces includes that of their potentials, and spectra wouldn't show it as it stands. Members can differ in their site and coverage, and their own records have the known errors."], "members": [{"member": "TiF4", "note": "1s of surface O bonded to 3 Al, and to Ti of the species; its own record has a doubt; its sort is unchecked against measurements", "r²SCAN": 1.07, "HSE06": 1.16, "PBEsol": 1.03}, {"member": "TiCl4", "note": "1s of surface O bonded to 3 Al, and to Ti of the species; the mean of 1 at 0.71 and 2 at 1.06 in r²SCAN; its own record has a doubt; its sort is unchecked against measurements", "r²SCAN": 0.94, "HSE06": 1.03, "PBEsol": 0.89}, {"member": "TiBr4", "note": "1s of surface O bonded to 3 Al, and to Ti of the species; the mean of 1 at 0.68 and 2 at 0.98 in r²SCAN; its own record has a doubt; its sort is unchecked against measurements", "r²SCAN": 0.88, "HSE06": 0.96, "PBEsol": 0.83}, {"member": "TiI4", "note": "1s of surface O bonded to 3 Al, and to Ti of the species; the mean of 1 at 0.64 and 2 at 0.85 in r²SCAN; its own record has a doubt; its sort is unchecked against measurements", "r²SCAN": 0.78, "HSE06": 0.86, "PBEsol": 0.73}, {"member": "Ti(OMe)4", "note": "1s of surface O bonded to 3 Al, and to Ti of the species; its sort is unchecked against measurements", "r²SCAN": 0.5, "HSE06": 0.58, "PBEsol": 0.49}, {"member": "Ti(OiPr)4", "note": "1s of surface O bonded to 3 Al, and to Ti of the species; its sort is unchecked against measurements", "r²SCAN": 0.32, "HSE06": 0.4, "PBEsol": 0.31}], "agreement": {"margin": 0.1, "all methods": {"on_each_member's_sign": {"agree": 6, "disagree": 0}, "on_each_pair's_order": {"agree": 13, "disagree": 0, "too_close_to_tell": 2}}, "HSE06 against r²SCAN": {"on_each_member's_sign": {"agree": 6, "disagree": 0}, "on_each_pair's_order": {"agree": 13, "disagree": 0, "too_close_to_tell": 2}, "mean_difference": 0.0833, "mean_absolute_difference_as_percent_of_the_mean_size": 11.1, "mean_absolute_difference_in_changes_between_members_as_percent_of_their_mean_size": 1.5}, "PBEsol against r²SCAN": {"on_each_member's_sign": {"agree": 6, "disagree": 0}, "on_each_pair's_order": {"agree": 13, "disagree": 0, "too_close_to_tell": 2}, "mean_difference": -0.035, "mean_absolute_difference_as_percent_of_the_mean_size": 4.7, "mean_absolute_difference_in_changes_between_members_as_percent_of_their_mean_size": 6.4}}}, {"quantity": "O 1s binding energy from the clean face's vacuum level, in eV", "methods_and_checks": ["Plane-wave PAW DFT in VASP 6.6.1, as the difference of total energies with and without a core hole, corrected on a surface for the hole's periodic images. Each functional takes the same structure, which r²SCAN+rVV10 in our DFT code relaxed, mostly from a learned potential's proposal. Each element's binding energies are tied to one measured line, so the functionals' agreement on their size shows little, and it's their changes between members that test them. The runs have a frozen core, and on our test molecules r²SCAN's 2p shifts of Al, Si, P and S were on average 6 to 7% larger than all-electron PySCF's, by up to 0.6 eV, and some metals' were off by as large a share or more. A small shift whose initial- and final-state parts nearly cancel can be off by a larger one. A member with unlike atoms of an element gives the sort that its note names. Unless the quantity names an element, that atom can be of another element from one member to the next, as the one that binds comes first. Outside metals each face has its own zero, its vacuum level, so a change of binding energy between faces includes that of their potentials, and spectra wouldn't show it as it stands. Members can differ in their site and coverage, and their own records have the known errors."], "members": [{"member": "Ti(OMe)4", "note": "1s of O in Ti(OMe)4, bonded to C and Ti, and to Al of the surface; its sort is unchecked against measurements", "r²SCAN": 537.48, "HSE06": 537.49, "PBEsol": 537.58}, {"member": "Ti(OiPr)4", "note": "1s of O in Ti(OiPr)4, bonded to C and Ti, and to Al of the surface; its sort is unchecked against measurements", "r²SCAN": 536.91, "HSE06": 536.93, "PBEsol": 537.02}], "agreement": {"margin": 0.1, "all methods": {"on_each_member's_sign": {"agree": 2, "disagree": 0}, "on_each_pair's_order": {"agree": 1, "disagree": 0}}, "HSE06 against r²SCAN": {"on_each_member's_sign": {"agree": 2, "disagree": 0}, "on_each_pair's_order": {"agree": 1, "disagree": 0}, "mean_difference": 0.015, "mean_absolute_difference_as_percent_of_the_mean_size": 0.0, "mean_absolute_difference_in_changes_between_members_as_percent_of_their_mean_size": 1.8}, "PBEsol against r²SCAN": {"on_each_member's_sign": {"agree": 2, "disagree": 0}, "on_each_pair's_order": {"agree": 1, "disagree": 0}, "mean_difference": 0.105, "mean_absolute_difference_as_percent_of_the_mean_size": 0.0, "mean_absolute_difference_in_changes_between_members_as_percent_of_their_mean_size": 1.8}}}, {"quantity": "C 1s binding energy from the clean face's vacuum level, in eV", "methods_and_checks": ["Plane-wave PAW DFT in VASP 6.6.1, as the difference of total energies with and without a core hole, corrected on a surface for the hole's periodic images. Each functional takes the same structure, which r²SCAN+rVV10 in our DFT code relaxed, mostly from a learned potential's proposal. Each element's binding energies are tied to one measured line, so the functionals' agreement on their size shows little, and it's their changes between members that test them. The runs have a frozen core, and on our test molecules r²SCAN's 2p shifts of Al, Si, P and S were on average 6 to 7% larger than all-electron PySCF's, by up to 0.6 eV, and some metals' were off by as large a share or more. A small shift whose initial- and final-state parts nearly cancel can be off by a larger one. A member with unlike atoms of an element gives the sort that its note names. Unless the quantity names an element, that atom can be of another element from one member to the next, as the one that binds comes first. Outside metals each face has its own zero, its vacuum level, so a change of binding energy between faces includes that of their potentials, and spectra wouldn't show it as it stands. Members can differ in their site and coverage, and their own records have the known errors."], "members": [{"member": "Ti(OMe)4", "note": "1s of C in Ti(OMe)4, bonded to 3 H and O; its sort is unchecked against measurements", "r²SCAN": 291.74, "HSE06": 291.77, "PBEsol": 291.66}, {"member": "Ti(OiPr)4", "note": "1s of C in Ti(OiPr)4, bonded to H, O and 2 C; its sort is unchecked against measurements", "r²SCAN": 291.51, "HSE06": 291.57, "PBEsol": 291.53}], "agreement": {"margin": 0.1, "all methods": {"on_each_member's_sign": {"agree": 2, "disagree": 0}, "on_each_pair's_order": {"agree": 1, "disagree": 0}}, "HSE06 against r²SCAN": {"on_each_member's_sign": {"agree": 2, "disagree": 0}, "on_each_pair's_order": {"agree": 1, "disagree": 0}, "mean_difference": 0.045, "mean_absolute_difference_as_percent_of_the_mean_size": 0.0, "mean_absolute_difference_in_changes_between_members_as_percent_of_their_mean_size": 13.0}, "PBEsol against r²SCAN": {"on_each_member's_sign": {"agree": 2, "disagree": 0}, "on_each_pair's_order": {"agree": 1, "disagree": 0}, "mean_difference": -0.03, "mean_absolute_difference_as_percent_of_the_mean_size": 0.0, "mean_absolute_difference_in_changes_between_members_as_percent_of_their_mean_size": 43.5}}}]}